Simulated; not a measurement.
{"formula": "Ag3MoBr2Cl6", "space_group": "C2/m", "property": "orbital make-up of the electronic states", "method": {"name": "r²SCAN+U+rVV10 (U = 2.7 eV on Mo), with Löwdin's projections of the states", "program": "our DFT code", "known_error": "In our tests on eleven compounds of Cr to Ni, VASP's U, which acts on other orbitals than our DFT code's, gave the d states 1 to 9 points more of the valence edge, in one made the lowest empty state another band's, and moved the d states' centre up by up to 0.4 eV and the anion's p down by up to 0.6 in the five where those were compared, while another choice of orbitals often changes a share by 10 to 60% of itself."}, "notes": ["Our DFT code projects the states on free atoms' orbitals, made orthogonal by Löwdin's method, and our own script averages over energy, so counts and shares are approximate.", "A shell's centre is the mean energy of the middle 80% of its filled states, over all its element's atoms, and its marks are the means around their 10% and 90% points. Its count includes its share of the bonds, so a formally empty shell has one too.", "Energies are from the Fermi level, and states are counted down to −12 eV, or −17 for Mo 4d, Br 4p and Cl 3p. A shell may have gaps between its marks, so its centre is a mean and needn't be a level. Weight in a distant band can pull a mark far out, and the centre too.", "The U lowers the filled states of the shell that it acts on and raises the empty ones, so these figures depend on its size.", "Densities of states are of both spins, and are converged to about 5%, except beside narrow peaks and in dips. Those at the Fermi level are averaged over about 0.1 eV, so beside a steep edge they take in its tail.", "The rest of the states lies in shells that aren't named, such as most elements' outer s, or in no orbital, as between the atoms. Most metals' empty p shells aren't projected on, so their neighbours' counts and shares take in part of that weight.", "These states are calculated without spin–orbit coupling, which would split Br 4p.", "The remaining notes are on the crystal's structure and ground state.", "r²SCAN+U+rVV10 can choose the wrong magnetic order, or give one to a crystal that really has none."], "caution": "The crystal's structure or ground state is in some doubt; see the notes after the results.", "structure": {"cell": {"a": 13.609, "b": 7.375, "c": 5.767, "beta": 91.54}, "sites": [["Ag", "2a", 0, 0, 0], ["Ag", "4f", 0.25, 0.25, 0.5], ["Mo", "2d", 0, 0.5, 0.5], ["Br", "4i", 0.179, 0, 0.2265], ["Cl", "4i", 0.3571, 0, 0.7447], ["Cl", "8j", 0.0801, 0.2632, 0.7368]], "relaxed_in": "r²SCAN+U+rVV10 (U = 2.7 eV on Mo)", "starting_structure": "a calculated one from the Alexandria database"}, "values": {"filled_shells": {"Ag 4d": {"electrons_per_atom": 9.7, "centre_eV": -2.9, "lower_mark_eV": -4.4, "upper_mark_eV": -1.1}, "Mo 4d": {"electrons_per_atom": 4.5, "centre_eV": -3.12, "lower_mark_eV": null, "upper_mark_eV": -0.6}, "Br 4p": {"electrons_per_atom": 5.4, "centre_eV": -2.45, "lower_mark_eV": -4.7, "upper_mark_eV": -0.6}, "Cl 3p": {"electrons_per_atom": 5.4, "centre_eV": -2.84, "lower_mark_eV": -4.6, "upper_mark_eV": -0.8}}, "states_at_the_fermi_level_per_eV_per_atom": 0.19, "mean_states_per_eV_per_atom_in_ranges_from_the_fermi_level": {"−1.5 to 0 eV": 0.94, "−0.3 to 0 eV": 0.5, "0 to 0.3 eV": 0.24, "0 to 1.5 eV": 0.11}, "shares_at_the_fermi_level_percent": {"Ag 4d": 33, "Br 4p": 30, "Cl 3p": 30, "Mo 4d": 5, "the rest": 2}, "states_at_the_fermi_level_per_eV_per_atom_of_its_element": {"Ag 4d": 0.25, "Mo 4d": 0.11, "Br 4p": 0.35, "Cl 3p": 0.11}}, "ground_state": {"method": "r²SCAN+U+rVV10", "program": "our DFT code", "energy_above_hull_meV_per_atom": 19, "magnetic_order": "ferrimagnetic"}, "notes_on_the_results": {"notes": ["Part of Mo 4d lies far down, among the s bands, which pull its lower mark down to −7.1 eV, so that isn't given as a value.", "Within 1.5 eV of the Fermi level the density of states, per eV and atom and averaged over about 0.1 eV, is highest (1.34) at −1.35 eV. Within 1.5 eV of the Fermi level it is lowest (0.000) at the upper end of that range.", "The remaining notes are on the crystal's structure and ground state.", "In its magnetic order, a distortion strains the crystal by up to 1.2% and shifts atoms by up to 0.09 Å, which is averaged out in the structure that is given.", "The electrons with a U may settle in several states, and this is the lowest that a search found in this cell.", "The crystal comes out as a metal with its U, which suits insulators: a U favours moments, and an order of charges or orbitals that would open a gap can be missed."]}, "run_times": {"this_property": ["Our DFT code, r²SCAN+U+rVV10 single point with density of states (12 atoms, 180 k-points, 1,200-point k-mesh for the density of states, spin-polarised): 12 min on 16 vCPUs (Intel Xeon)."]}}